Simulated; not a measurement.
{"formula": "Ag7Ga5", "space_group": "C2/m", "property": "electric field gradients and quadrupole couplings", "method": {"name": "r²SCAN", "program": "dft", "known_error": "In our tests on 74 crystals, 83 quadrupole couplings of various elements lay typically 10% from the measured ones, and within 25% four times in five, though small ones can be far off."}, "notes": ["The gradients are for atoms at rest. Vzz is the tensor's principal value of largest size. A coupling is the size of eQVzz/h, for the isotope's tabulated quadrupole moment Q (Stone, IAEA, INDC(NDS)-0833, 2021). A site's number counts its element's sites in the structure's order."], "caution": "Some of these results are doubtful; see the notes after them.", "values": {"sites": {"Ag1": {"Vzz_1e21_V_per_m2": -2.18, "asymmetry": 0.14}, "Ag2": {"Vzz_1e21_V_per_m2": 1.75, "asymmetry": 0.61}, "Ag3": {"Vzz_1e21_V_per_m2": null}, "Ag4": {"Vzz_1e21_V_per_m2": -1.11, "asymmetry": 0.62}, "Ga1": {"Vzz_1e21_V_per_m2": 3.27, "asymmetry": 0.86, "Vzz_axis": "along b (towards a neighbouring Ga)", "isotope": "69Ga", "quadrupole_coupling_size_MHz": 13.5, "highest_NQR_line_MHz": 7.56}, "Ga2": {"Vzz_1e21_V_per_m2": 3.23, "asymmetry": 0.96, "Vzz_axis": "along b (towards a neighbouring Ga)", "isotope": "69Ga", "quadrupole_coupling_size_MHz": 13.4, "highest_NQR_line_MHz": 7.63}, "Ga3": {"Vzz_1e21_V_per_m2": -4.62, "asymmetry": 0.69, "Vzz_axis": "towards a neighbouring Ag", "isotope": "69Ga", "quadrupole_coupling_size_MHz": 19.1, "highest_NQR_line_MHz": 10.3}}}, "structure": {"cell": {"a": 14.661, "b": 3.051, "c": 10.505, "beta": 119.85}, "sites": [["Ag", "2a", 0, 0, 0], ["Ag", "4i", 0.1433, 0, 0.7556], ["Ag", "4i", 0.1686, 0, 0.5059], ["Ag", "4i", 0.4728, 0, 0.7471], ["Ga", "2d", 0, 0.5, 0.5], ["Ga", "4i", 0.1925, 0, 0.2519], ["Ga", "4i", 0.3356, 0, 0.0016]], "relaxed_in": "r²SCAN", "starting_structure": "a calculated one from the Alexandria database"}, "ground_state": {"method": "r²SCAN", "program": "dft", "energy_above_hull_meV_per_atom": 40, "magnetic_order": "none"}, "notes_on_the_results": {"notes": ["In 10²¹ V/m², Vzz comes out as −0.86 (asymmetry 0.32) at Ag3. That isn't given as a value, since it changes much with the k-points.", "At Ga1, a coarser mesh of k-points changes the gradient by 8%.", "By Löwdin's projections, Ga1's p orbital along the axis of Vzz holds 0.74 electrons, and the two across it 0.91 each on average; Ga2's p orbital along the axis of Vzz holds 0.69 electrons, and the two across it 0.85 each on average; Ga3's p orbital along the axis of Vzz holds 0.88 electrons, and the two across it 0.69 each on average. These counts move charge from anions to cations, so they compare only between sites with like neighbours, and to about 0.03 electron. In our tests an imbalance of under 0.2 electron followed the gradient poorly.", "At Ag1, Ag2 and Ag4, a coarser mesh of k-points may change the gradient by up to a quarter, or by 0.04 × 10²¹ V/m² where it is small.", "Where the asymmetry is near 1, Vzz's sign and axis say little."]}, "run_times": {"this_property": ["r²SCAN single point with electric field gradients, 2 runs (12 atoms): 17 s (480 k-points) and 45 s (960 k-points) on 16 vCPUs.", "r²SCAN single point (12 atoms, 432 k-points): 21 s on 16 vCPUs (AMD EPYC).", "Together these used 22 vCPU-minutes."]}}